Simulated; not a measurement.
{"formula": "Ba3InS4Cl", "space_group": "I4/mcm", "property": "relaxed structure and ground state", "method": {"name": "rVV10", "program": "VASP 6.6.1", "in_general": "The crystal is relaxed with density functional theory in VASP, a plane-wave PAW code, using rVV10, a nonlocal van der Waals functional, with spin. DFT starts from a learned potential's guess (PET-MAD or PET-OMat) where that lies near the starting structure, and from the starting structure too where the guess goes far. A few collinear magnetic orders are tried wherever a moment survives, and the relaxation keeps the starting symmetry unless such an order lowers it. All this is at 0 K, for perfectly ordered crystals, without zero-point energy, spin–orbit coupling or a Hubbard U. VASP gives the energies, forces and stresses, and our own optimiser moves the atoms and the cell, with the stress corrected for the finite cutoff."}, "structure": {"cell": {"a": 8.398, "c": 14.576}, "sites": [["Ba", "4a", 0, 0, 0.25], ["Ba", "8h", 0.1537, 0.6537, 0], ["In", "4b", 0, 0.5, 0.25], ["S", "16l", 0.1606, 0.6606, 0.3578], ["Cl", "4c", 0, 0, 0]], "relaxed_in": "rVV10", "starting_structure": "a measured one from the Crystallography Open Database", "before_relaxation": {"space_group": "I4/mcm", "cell": {"a": 8.361, "c": 14.381}, "sites": [["Ba", "4a", 0, 0, 0.25], ["Ba", "8h", 0.1543, 0.6543, 0], ["In", "4b", 0, 0.5, 0.25], ["S", "16l", 0.1579, 0.6579, 0.3578], ["Cl", "4c", 0, 0, 0]]}}, "values": {"volume_Å3_per_atom": 28.55, "density_g_per_cm3": 4.46, "formation_energy_eV_per_atom": -1.925, "band_gap_eV": 2.71, "least_direct_gap_eV": 2.81, "magnetic_order": "none"}, "measured": ["Measured at an unlisted temperature: a = 8.361 Å and c = 14.381 Å (Pan et al., Journal of Solid State Chemistry, 2014; COD 1562238). The relaxed volume is 2.3% larger. In the measured cell, the relaxed fractional coordinates put every atom within 0.04 Å of its measured place."], "notes_on_the_results": {"notes": ["Relaxed Ba₃InS₄Cl: space group I4/mcm, 18 atoms in the primitive cell, 28.55 Å³ per atom, 4.46 g/cm³", "Neighbours: Ba1 has 8 S at 3.52 Å and 2 Cl at 3.64 Å. Ba2 has 6 S (2 at 3.03 and 4 at 3.36 Å) and 2 Cl at 3.18 Å. In has 4 S at 2.47 Å [InS₄ tetrahedron, angles 101 to 114°]. S has 1 In at 2.47 Å and 5 Ba (1 at 3.03, 2 at 3.36 and 2 at 3.52 Å). Cl has 6 Ba (4 at 3.18 and 2 at 3.64 Å). The shortest Ba–Ba distance is 3.65 Å.", "Formation energy: −1.925 eV per atom, from bcc Ba (space group Im-3m), fcc In (space group Fm-3m, not its usual form), orthorhombic S₈ (space group Fddd) and Cl₂ molecules.", "Magnetism: no moments survive from a start with parallel spins.", "Band gap (rVV10): 2.71 eV, indirect, from Γ to the zone-boundary point k = (0, 0, 1). The least direct gap is 2.81 eV, at the zone-boundary point k = (0, 0, 1). Here k is in the reciprocal axes of the conventional cell."]}, "run_times": {"this_calculation": ["VASP, rVV10 single point, 2 runs (18 atoms): 74 s (16 k-points, spin-polarised, light settings) and 77 s (36 k-points) on 32 vCPUs.", "The learned potential PET-OMat, finite-difference Hessian to precondition DFT's relaxation (18 atoms): 13 s on 4 vCPUs (AMD EPYC).", "VASP, rVV10 relaxation (18 atoms, 16 k-points, 4 steps): 3.0 min on 32 vCPUs (Intel Xeon).", "VASP, rVV10 single point with band energies (18 atoms, 16 k-points, bands at 56 k-points): 4.5 min on 32 vCPUs (Intel Xeon).", "Together these used 5.4 vCPU-hours."]}}